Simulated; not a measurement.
{"formula": "Pb8MnSi6O21", "space_group": "R-3c", "property": "lattice thermal conductivity", "of": {"temperature_K": 600}, "method": {"name": "the phonons' Boltzmann equation with three-phonon, four-phonon and isotope scattering but none by spins, and wave-like tunnelling between branches, on forces from r²SCAN+U", "program": "The DFT code, phono3py 4.13 and FourPhonon 1.3, with our own scripts for the force constants", "known_error": "In our tests near 300 K, some in PBEsol, crystals that were too anharmonic for this method or had imaginary modes came out at 0.3 to 4 times the measured value."}, "notes": ["The crystal is taken as perfectly ordered, and any mixing of its elements on one kind of site, as in a solid solution, would usually lower the conductivity, and greatly if their masses differ widely.", "The forces are those of the ferromagnetic state that was calculated, at 0 K. Heat that the spins carry is left out, and so is their scattering of phonons. That scattering would lower the lattice's part, above all where the spins are disordered. In our test at 300 K, MnF₂, MnO and MnTe, and NiO and Fe₂O₃ with a U, came out at 0.7 to 1.4 times their measured conductivities, but Cr₂O₃ at 3.4 times.", "An element's sites are numbered in the order in which the structure lists them.", "Wavevectors q are in the reciprocal axes of the conventional cell.", "The vibrations are calculated without spin–orbit coupling, which can shift them with such heavy atoms.", "The remaining notes are on the crystal's structure and ground state.", "In our tests on oxides of divalent Mn or Ni, the gap in r²SCAN with a U was mostly too narrow, by up to 1.8 eV.", "r²SCAN+U can choose the wrong magnetic order, or give one to a crystal that really has none."], "caution": "Some of these results are doubtful; see the notes after them.", "structure": {"cell": {"a": 9.843, "c": 38.44}, "sites": [["Pb", "12c", 0, 0, 0.1628], ["Pb", "36f", 0.0211, 0.2573, 0.4604], ["Mn", "6a", 0, 0, 0.25], ["Si", "36f", -0.004, 0.398, 0.9511], ["O", "18e", 0.387, 0, 0.25], ["O", "36f", -0.047, 0.3786, 0.1823], ["O", "36f", 0.0394, 0.186, 0.2121], ["O", "36f", 0.0613, 0.4767, 0.057]], "relaxed_in": "r²SCAN+U (U = 1.7 eV on Mn)", "starting_structure": "a calculated one from the Materials Project"}, "values": {"conductivity_W_per_m_K": null}, "ground_state": {"method": "r²SCAN+U", "program": "dft", "energy_above_hull_meV_per_atom": 0, "magnetic_order": "ferromagnetic", "kind_of_order_is_decided_in_this_method": false}, "notes_on_the_results": {"notes": ["The conductivity isn't settled, since at 600 K the calculated widths of its phonons are on average 14.7% of their frequencies, and we trust this perturbation theory only up to 8%. Without four-phonon scattering, whose calculated rates are unsure once they are so high, the mean width would be 9.3%. The fitted force constants give no imaginary phonon.", "The solution itself came to 0.68 W/(m K), as a mean over directions. That and the figures below may be far off, and count as no values. In our tests, crystals that were too anharmonic mostly came out at 0.4 to 0.9 times their measured conductivities, but CuI at 4 times. The force constants were fitted to the forces in 24 randomly displaced supercells, with Born charges found by perturbation theory with PBEsol+U, on the crystal as relaxed in that, with a U of 3.9 eV on Mn.", "By direction, the solution came to 0.59 W/(m K) in the plane of a and b, and 0.84 along c.", "The heat capacity is 2.51 MJ/(m³ K). In displacements as large as classical thermal motion's, the cubic forces are 21% of the harmonic ones. The strongest bonds set that figure, which says little of a loosely held atom. Over all the modes, most of which carry little heat, the phonons' widths are on average 14.7% of their frequencies, and would be 9.3% without four-phonon scattering. Four-phonon collisions make 31% of the scattering of those that carry the heat.", "Half of the heat is carried by phonons below 29 cm⁻¹, and nine tenths below 484, in a spectrum that reaches 991 and whose widest gap runs from 553 to 703. Half is carried by free paths of over 1.9 nm, in modes that hold 0.51% of the heat capacity. Half is carried by phonons that are faster than 1.6 km/s, and half by those that live longer than 1.0 ps. These medians follow whichever modes still carry the heat, so more scattering can raise them.", "By frequency, in steps of 100 cm⁻¹ from zero, the shares of the heat are 70, 8, 4, 3, 5 and 5%, with 5% above 600. By branch, counted from the lowest at each wavevector, the first 6 carry 34, 16, 5, 1, 4 and 1%, and the other 210 together 39%.", "These are the 8 modes with the largest shares of the heat on this mesh of 75 wavevectors, each with its number of equivalent wavevectors, its frequency, speed and lifetime, and their joint share: branch 1 at q = (1/5, 0, 0), ×6, 15 cm⁻¹, 2.0 km/s, 9.0 ps, 15.7%; branch 1 at q = (0, 1/5, 1), ×6, 20 cm⁻¹, 1.7 km/s, 5.2 ps, 6.7%; branch 1 at q = (0, 0, 1), a wave that triples the cell, ×2, 17 cm⁻¹, 1.8 km/s, 7.2 ps, 4.6%; branch 2 at q = (0, 0, 1), a wave that triples the cell, ×2, 17 cm⁻¹, 1.8 km/s, 7.2 ps, 4.6%; branch 2 at q = (1/5, 0, 1), ×6, 24 cm⁻¹, 1.8 km/s, 2.6 ps, 3.6%; branch 3 at q = (1/5, 0, 0), ×6, 24 cm⁻¹, 2.5 km/s, 1.0 ps, 2.9%; branch 1 at q = (1/5, 1/5, 0), ×6, 23 cm⁻¹, 1.5 km/s, 3.3 ps, 2.7%; branch 2 at q = (1/5, 1/5, 1), ×12, 29 cm⁻¹, 1.5 km/s, 1.8 ps, 2.6%. The modes nearest Γ also stand for the longer waves that the mesh misses, so their shares, and those of the lowest frequencies, depend on the mesh. The four-phonon rates are sampled at random, so the lifetime and share of a mode that is scattered mostly that way can be far off.", "It would be 11% higher without four-phonon scattering, the same with one isotope of each element, and the same by relaxation times. Tunnelling between modes gives 83% of it, or 0.56 W/(m K), which is left out of the shares of the heat above. Our own correction for the longest sound waves, which phono3py's mesh samples poorly, gives 3% of the conductivity. In grains of 100 nm, whose walls scatter every phonon, it is 0.67 W/(m K), or 99% as much. That includes 0.56 W/(m K) of tunnelling, which was calculated again with the walls' scattering added to the modes' widths. Of the heat in those grains, tunnelling aside, half is carried below 31 cm⁻¹ and nine tenths below 499, and the lowest three branches carry 52%. With tunnelling, the conductivity within such a grain is 0.59 W/(m K) along a, 0.59 along b and 0.84 along c. Tunnelling isn't calculated again for the mean values without four-phonon scattering and with one isotope of each element, but is held at 0.56 W/(m K).", "By the fitted force constants, the lowest optical mode at Γ is 36 cm⁻¹, with 90% of its kinetic energy on Pb (55% on Pb2 and 35% on Pb1); and the lowest mode of the waves that double the cell, at q = (0, 0, 3/2), is 24 cm⁻¹, moving the atoms mostly perpendicular to c, with 80% of its kinetic energy on Pb (58% on Pb2 and 23% on Pb1) and 12% on O. Under 40 cm⁻¹ the fit can be off by tens of cm⁻¹, and can hide a weak instability. A mode can be low because its atoms are heavy, so these shares needn't show which atom is held most loosely.", "At 600 K its phonons are strongly damped. Heat then also shifts their frequencies, which is left out, and can change the value by a third or more.", "A separate calculation of its harmonic spectrum, by frozen waves, found no imaginary mode at its own wavevectors.", "The remaining notes are on the crystal's structure and ground state.", "The crystal's relaxation moved far from the starting structure.", "The magnetic order is undecided, since the lowest states are too close to rank with confidence. The spins lie 8.6 Å or more apart and hardly couple, so they would be paramagnetic at all but the lowest temperatures.", "The gap depends on the order: in r²SCAN+U and on the same k-points, another state, with opposed spins and no net moment, has a gap that is 0.06 eV wider."]}, "run_times": {"this_property": ["Drawing of randomly displaced supercells: 7 s on 4 vCPUs (Intel Xeon).", "r²SCAN+U single point, 28 runs (spin-polarised): from 44 s (216 atoms, 1 k-point) to 6.2 min (360 atoms, 2 k-points) on 16 vCPUs, summing to 63 min.", "PBEsol+U single point, 2 runs (72 atoms, spin-polarised): 20 s (16 k-points) and 36 s (49 k-points) on 16 vCPUs (Intel Xeon).", "PBEsol+U relaxation (72 atoms, 16 k-points, spin-polarised, 7 steps): 36 s on 16 vCPUs (Intel Xeon).", "PBEsol+U single point with band energies, 2 runs (72 atoms, 49 k-points, spin-polarised): 53 s (bands at 8 k-points) and 86 s (bands at 28 k-points) on 16 vCPUs (Intel Xeon).", "PBEsol+U DFPT permittivity and Born charges with their ground state (72 atoms, 25 k-points, further k-points of its own for the field's response, spin-polarised): 3.4 min on 16 vCPUs (Intel Xeon).", "phono3py and FourPhonon, phonon Boltzmann transport with three-phonon scattering and randomly sampled four-phonon processes, after a fit of force constants to given forces (72 atoms, 75 three-phonon q-points): 10 min on 16 vCPUs (AMD EPYC).", "Together these used 21 vCPU-hours."]}}